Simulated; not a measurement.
{"stack_from_the_bottom_up": "VSi2(0001) | 4 atomic planes of Ru(0001) | VSi2(0001)", "subject": "The electrical resistance and the adhesion of a thin crystalline layer between two conductors, as at the floor of a via in a chip's wiring.", "series": ["Conductors on both sides of 4 atomic planes of Ru(0001) (what changes is the conductor, and with it the match of the lattices)", "Liners between two crystals of VSi2(0001) (what changes is the liner, which is one sheet, a film of about 1 nm, or a few such films)"], "method": {"structure": "Plane-wave PAW r²SCAN in our DFT code, at 0 K, with a smooth cutoff centred on 450 eV and no spin–orbit coupling. The slab has 42 atoms and 18 Å², with vacuum beyond it and a dipole correction. Its crystals share one plane lattice, at which each bulk was relaxed along the normal. Each lead's outer planes keep that bulk's spacing, and the upper ones move as one block. The rest was relaxed with 44 k-points in the plane and 0.2 eV of Gaussian smearing, with spin. The candidate forms were ranked without spin, and only the lowest few were tried with it.", "search": "The learned potentials PET-MAD-XS and PET-MAD proposed forms, in 450 relaxations and short anneals. Those varied each crystal's translation and twin, and the number of each lead's atoms at its face (by whole formula units), which come from or go to its bulk. 2 of 2 independent searches ended within 0.01 J/m² of PET-MAD's lowest. r²SCAN relaxed 6 forms, 3 of them made from the lowest of the others by copying its upper interface to the film's lower face, by a half-turn, and the lowest that kept both leads' crystals whole is given. The faces, their terminations and orientation, and the repeat were chosen, and not searched. The interfaces were kept sharp, so mixing and reaction weren't tried.", "resistance": "Landauer transmission at zero bias between two semi-infinite perfect crystals, from plane-wave PAW DFT in our DFT code, in r²SCAN, PBEsol and LAK (the meta-GGA of Lebeda, Aschebrock and Kümmel), all on one structure. The junction's potential comes from a slab of 96 atoms, with about 15 Å or more of each crystal, k-points that span 38 Å or more, a Gaussian smearing of 0.1 eV and no search for lower electronic states. Each crystal's potential comes from a bulk run of its own. The plane waves fade out smoothly around 450 eV in r²SCAN, 360 eV in PBEsol and 570 eV in LAK. The conductance per area, G, is averaged over the electrons' energies at 300 K, with the atoms at rest, and is summed over 290 inequivalent k-points in r²SCAN, on a fixed mesh of 24×24. With G₁ and G₂ the perfect crystals' ballistic conductances, the specific resistance is 1/G − (1/G₁ + 1/G₂)/2, a formula that takes the arriving electrons' directions to be randomised. 1 fΩ m² is 10⁻¹⁵ Ω m².", "adhesion": "The work of adhesion parts two materials. A bare lead is left with a perfect, pure face, for which any atoms come from or go to its bulk, and a film stays on its other side. Each half keeps the stack's plane lattice, and was shaken and relaxed by r²SCAN, with no search for reconstructions. The energies are single points with 96 k-points and 0.15 eV of smearing, extrapolated to none, each with a search for lower electronic states, which tries other magnetic orders in r²SCAN only. PBEsol and RPBE use r²SCAN's structures, scaled evenly to their own mean volume of the two leads."}, "checks_and_errors": {"resistance": "This method missed its lab check. On sharp joins of 27 pairs of elemental metals, the main method differed from the resistances measured in cold, mostly sputtered multilayers by a factor of 1.8 on average, with 16 too high, and several off by over threefold. A magnet counted by a quarter of the sum of its two spins' resistances. Without the 4 pairs that mix most in those samples the mean factor was 1.6. Where two pairs' measurements differ by over 75%, it ordered them rightly 83% of the time. Through a layer of h-BN it was many orders of magnitude under the one measurement, whose transferred sheet may not have been in clean contact. We found no usable measurement for a conducting liner, a residue or a compound's join. As a second code, SIESTA with TBtrans repeated 88 of our smaller junctions in PBEsol, on the same structures and by the same formula. Of those, 53 had a liner or residue, and 81 were drawn at random. It gave no result on 2 more. It hadn't finished 2 more. Our DFT code's whole resistance differed from SIESTA's by a median 1.9%, and by at most 17%.", "adhesion": "Works of adhesion missed our lab check, on 12 similar pairs, nearly all with Cu. Clean cells at 0 K differed from the measurements, most of which were made hot, by 99% of their size on average (10 too high).", "our_tests_of_these_stacks": "In 12 stacks, longer leads with refined k-points moved the resistance by under 4%, but by 9% through graphene. In eight, denser k-points moved the work by under 1%. Relaxing 4 Å more of each lead moved the work by up to 3%, and the resistance by up to 4% in six joins and by 5, 9 and 21% through three crystalline films. In 11 such stacks drawn at random, a search of twice the effort from another seed found a form over 0.01 J/m² lower once, by 0.08 J/m². The match matters more: Mo(001) | TiN(001) | Mo(001) had about three times the resistance and twice the adhesion with Mo[100] along TiN[110], atom for atom, as with their cube axes aligned, at 8:9 cells. ", "limits": "The film has no vacancies or grain boundaries, and its atoms are at rest, so it lacks a real film's own resistivity, and its resistance needn't rise with its thickness. A real liner is often amorphous, off its formula or oxidised. A small repeat has no widely spaced misfit dislocations, and fixes the crystals' orientation and strain."}, "layers_in_r²SCAN": {"lower VSi2": {"crystal": "C40", "surface_cells": 1, "principal_strains_in_the_plane_percent": [1.1, 1.1], "strain_along_the_normal_percent": -0.4}, "Ru": {"crystal": "hcp", "surface_cells": 3, "principal_strains_in_the_plane_percent": [-2.2, -2.2], "height_from_its_lowest_atom_to_its_highest_A": 6.97, "mean_and_largest_distance_of_an_atom_from_its_crystal's_site_A": [0.08, 0.25], "least_angle_between_its_closest_rows_and_those_of_the_crystal_below_deg": 0}, "upper VSi2": {"crystal": "C40", "surface_cells": 1, "principal_strains_in_the_plane_percent": [1.1, 1.1], "strain_along_the_normal_percent": -0.4, "least_angle_between_its_closest_rows_and_those_of_the_crystal_below_deg": 0}, "atoms_added_to_the_lower_and_the_upper_lead's_perfect_face": [0, 0]}, "resistance": {"by_method": {"r²SCAN": {"specific_resistance_fOhm_m2": 4.11, "conductance_per_fOhm_m2": 0.1485, "perfect_crystal's_ballistic_conductance_per_fOhm_m2": 0.381, "percent_of_channels_reflected": 61.0, "change_in_the_resistance_on_every_other_k_point_percent": 6.0}, "PBEsol": {"specific_resistance_fOhm_m2": 3.99, "conductance_per_fOhm_m2": 0.156, "perfect_crystal's_ballistic_conductance_per_fOhm_m2": 0.413, "percent_of_channels_reflected": 62.2, "change_in_the_resistance_on_every_other_k_point_percent": 4.2}, "LAK": {"specific_resistance_fOhm_m2": 4.21, "conductance_per_fOhm_m2": 0.1441, "perfect_crystal's_ballistic_conductance_per_fOhm_m2": 0.366, "percent_of_channels_reflected": 60.6, "change_in_the_resistance_on_every_other_k_point_percent": 4.2}}, "range_across_methods_as_percent_of_their_mean": 5.3, "what_it_adds_to_a_via_of_10_by_10_nm_in_r²SCAN_ohm": 41.1}, "adhesion": {"lower VSi2 | Ru": {"work_of_adhesion_J_m2": {"r²SCAN": 4.75, "PBEsol": 5.2, "RPBE": 4.18}, "work_functions_of_the_parted_faces_in_r²SCAN_eV": {"lower half": 4.06, "upper half": 5.06}}, "Ru | upper VSi2": {"work_of_adhesion_J_m2": {"r²SCAN": 4.75, "PBEsol": 5.2, "RPBE": 4.18}, "work_functions_of_the_parted_faces_in_r²SCAN_eV": {"lower half": 5.06, "upper half": 4.06}}}, "with_copper_for_comparison": {"Cu(111) | 4 atomic planes of Ru(0001) | Cu(111)": {"specific_resistance_fOhm_m2": {"r²SCAN": 1.09, "PBEsol": 1.11, "LAK": 1.06}, "work_of_adhesion_J_m2": {"r²SCAN": 3.29, "PBEsol": 3.53, "RPBE": 2.54}}}, "bonds_and_charges_in_r²SCAN": {"lower VSi2 | Ru": {"spacing_of_the_two_first_layers_A": 2.11, "their_ranges_of_heights_A": [0.05, 0.32], "pairs_of_the_two_materials": {"Si-Ru": {"shortest_A": 2.35, "within_3.07_A": {"per_nm2": 22.0, "mean_A": 2.44}}, "V-Ru": {"shortest_A": 2.6, "within_3.48_A": {"per_nm2": 22.0, "mean_A": 2.8}}}, "atoms_at_the_interface": {"lower VSi2": {"V": {"atoms": 1, "mean_bader_charge_e": 0.97, "mean_hirshfeld_moment_muB": 0.02}, "Si": {"atoms": 2, "mean_bader_charge_e": -0.02, "mean_hirshfeld_moment_muB": 0.0}}, "Ru": {"Ru": {"atoms": 3, "mean_bader_charge_e": -0.31, "mean_hirshfeld_moment_muB": 0.0}}}}, "Ru | upper VSi2": {"spacing_of_the_two_first_layers_A": 2.11, "their_ranges_of_heights_A": [0.32, 0.05], "pairs_of_the_two_materials": {"Ru-Si": {"shortest_A": 2.35, "within_3.07_A": {"per_nm2": 22.0, "mean_A": 2.44}}, "Ru-V": {"shortest_A": 2.6, "within_3.48_A": {"per_nm2": 22.0, "mean_A": 2.8}}}, "atoms_at_the_interface": {"Ru": {"Ru": {"atoms": 3, "mean_bader_charge_e": -0.31, "mean_hirshfeld_moment_muB": 0.0}}, "upper VSi2": {"V": {"atoms": 1, "mean_bader_charge_e": 0.97, "mean_hirshfeld_moment_muB": 0.02}, "Si": {"atoms": 2, "mean_bader_charge_e": -0.02, "mean_hirshfeld_moment_muB": 0.0}}}}, "the leads' deeper relaxed planes": {"lower VSi2": {"V": {"atoms": 2, "mean_bader_charge_e": 0.89, "mean_hirshfeld_moment_muB": 0.1}, "Si": {"atoms": 4, "mean_bader_charge_e": -0.45, "mean_hirshfeld_moment_muB": 0.0}}, "upper VSi2": {"V": {"atoms": 2, "mean_bader_charge_e": 0.89, "mean_hirshfeld_moment_muB": 0.1}, "Si": {"atoms": 4, "mean_bader_charge_e": -0.45, "mean_hirshfeld_moment_muB": 0.0}}}, "net_bader_charge_e_per_nm2": {"lower VSi2": 5.0, "Ru": -10.0, "upper VSi2": 5.0}}, "notes": ["r²SCAN found moments of up to 1.6 μB in the stack, 1.6 μB in the lower half of cut 1, 1.6 μB in the upper half of cut 1, 1.6 μB in the lower half of cut 2 and 1.6 μB in the upper half of cut 2, counting the slab's far faces.", "PBEsol found moments of up to 1.1 μB in the stack, 1.1 μB in the lower half of cut 1, 1.1 μB in the upper half of cut 1, 1.1 μB in the lower half of cut 2 and 1.1 μB in the upper half of cut 2, counting the slab's far faces.", "RPBE found moments of up to 1.3 μB in the stack, 1.4 μB in the lower half of cut 1, 1.3 μB in the upper half of cut 1, 1.3 μB in the lower half of cut 2 and 1.4 μB in the upper half of cut 2, counting the slab's far faces."], "structure": {"about": "The relaxed slab. Its first 6 atoms and its next 6 are perfect crystal, which the lower and the upper lead continue.", "cell_A": [[4.5811, 0.0, 0.0], [-2.2906, 3.9674, 0.0], [0.0, 0.0, 41.0]], "atoms_A": [["Si", -1.578, 2.737, 8.601], ["Si", 0.653, 1.448, 8.601], ["V", 2.973, 0.109, 8.601], ["Si", -0.463, 3.381, 6.5], ["Si", -0.463, 0.804, 6.5], ["V", 1.828, 2.092, 6.5], ["V", 4.505, 0.11, 32.004], ["Si", -0.106, 2.738, 32.004], ["Si", 2.244, 1.45, 32.004], ["V", 1.069, 2.094, 34.105], ["Si", -1.222, 3.383, 34.105], ["Si", 3.359, 0.806, 34.105], ["Ru", 0.711, 2.752, 17.138], ["Ru", 0.707, 0.101, 16.819], ["Ru", 3.006, 1.417, 17.139], ["Ru", 2.216, 2.759, 19.228], ["Ru", 2.214, 0.113, 19.251], ["Ru", -0.075, 1.432, 19.241], ["Ru", 0.682, 2.759, 21.379], ["Ru", 0.684, 0.114, 21.354], ["Ru", 2.972, 1.432, 21.364], ["Ru", 2.187, 2.755, 23.467], ["Ru", 2.191, 0.101, 23.786], ["Ru", -0.108, 1.42, 23.467], ["V", 4.501, 0.103, 25.71], ["Si", -0.097, 2.665, 25.666], ["Si", 2.229, 1.51, 25.662], ["V", 1.069, 2.098, 27.796], ["Si", -1.213, 3.382, 27.787], ["Si", 3.349, 0.81, 27.787], ["V", 2.215, 0.11, 29.904], ["Si", 2.243, 2.743, 29.896], ["Si", -0.105, 1.446, 29.896], ["V", 2.978, 0.1, 14.895], ["Si", 2.994, 2.663, 14.94], ["Si", 0.668, 1.508, 14.942], ["V", 1.828, 2.097, 12.81], ["Si", -0.472, 3.38, 12.818], ["Si", -0.452, 0.808, 12.817], ["V", 0.682, 0.108, 10.7], ["Si", 0.653, 2.741, 10.709], ["Si", 3.001, 1.444, 10.709]]}, "run_times": ["r²SCAN relaxation of a bulk crystal, in our DFT code (9 atoms): 10 s on 16 vCPUs (AMD EPYC).", "r²SCAN relaxation of a bulk crystal, in our DFT code (2 atoms): 7 s on 8 vCPUs (AMD EPYC).", "r²SCAN relaxation of the bulk crystals on their common plane lattice, in our DFT code (9 atoms): 49 s on 16 vCPUs (Intel Xeon 6975P-C).", "search for the stack's forms with the learned potentials PET-MAD-XS and PET-MAD, 2 runs (42 atoms): 201 to 286 s each on 16 vCPUs (Intel Xeon).", "r²SCAN relaxation of the stack, in our DFT code, 3 runs (42 atoms): 118 to 360 s each on 16 vCPUs (AMD EPYC, Intel Xeon).", "r²SCAN relaxation of the stack, in our DFT code, 4 runs (42 atoms): 12 to 25 s each on one H100.", "r²SCAN single point, in our DFT code, 10 runs (15 to 42 atoms): 82 to 606 s each on 16 vCPUs (AMD EPYC, Intel Xeon).", "r²SCAN relaxation of one of the parted halves, in our DFT code, 8 runs (15 to 27 atoms): 19 to 63 s each on 16 vCPUs (AMD EPYC, Intel Xeon).", "PBEsol relaxation of a bulk crystal, in our DFT code (9 atoms): 39 s on 16 vCPUs (Intel Xeon).", "PBEsol single point, in our DFT code, 5 runs (15 to 42 atoms): 29 to 108 s each on 16 vCPUs (AMD EPYC, Intel Xeon 6975P-C).", "RPBE relaxation of a bulk crystal, in our DFT code (9 atoms): 12 s on 16 vCPUs (AMD EPYC).", "RPBE single point, in our DFT code, 5 runs (15 to 42 atoms): 31 to 420 s each on 16 vCPUs (AMD EPYC, Intel Xeon, Intel Xeon 6975P-C).", "r²SCAN transmission in our DFT code (96 atoms): 39 s on one H100.", "PBEsol transmission in our DFT code (96 atoms): 41 s on one H100.", "LAK transmission in our DFT code (96 atoms): 51 s on one H100."]}